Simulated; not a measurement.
{"formula": "C5H4O4", "space_group": "Cmcm", "property": "large polarons", "method": {"name": "r²SCAN+rVV10, by Fröhlich's model and Feynman's solution of it, from the band masses, the Born charges and the vibrations at Γ, with the response to a field in r²SCAN", "program": "dft", "known_error": "In our tests on six simple semiconductors and halides, the electrons' coupling lay within 20% of the value that follows from measurements in five (listed by Devreese, arXiv:cond-mat/0004497) and was half of it in CuCl (whose measured phonon we took from memory), and holes, edges of d or f bands and compounds of Pb, Bi or Po weren't tested."}, "notes": ["Masses are in electron masses, at the polar phonons' energy from each band edge, and α is the Fröhlich coupling. The model leaves out short-range forces, which can trap a carrier whatever its α.", "Here k is in the reciprocal vectors of the cell that is given.", "The remaining notes are on the crystal's structure and ground state.", "In a crystal of molecules, the gap in r²SCAN+rVV10 was typically 35 to 45% narrower than by G₀W₀ in our tests."], "caution": "Some of these results are doubtful; see the notes after them.", "structure": {"cell": {"a": 9.674, "b": 8.931, "c": 5.89}, "sites": [["C", "4c", 0, 0.1846, 0.25], ["C", "8f", 0, 0.3357, 0.126], ["C", "8g", 0.1209, 0.0881, 0.25], ["H", "16h", 0.0955, 0.3582, 0.0364], ["O", "8g", 0.076, 0.9405, 0.25], ["O", "8g", 0.2428, 0.1114, 0.25]], "relaxed_in": "r²SCAN+rVV10", "starting_structure": "a measured one from the Crystallography Open Database"}, "values": {"electron_frohlich_coupling": 4.34, "electron_polaron_binding_meV": 148, "electron_polaron_mass_m_e": 12, "hole_frohlich_coupling": 4.32, "hole_polaron_binding_meV": 141, "hole_polaron_mass_m_e": 9.9, "mean_longitudinal_polar_phonon_meV": 33}, "ground_state": {"method": "r²SCAN+rVV10", "program": "dft", "energy_above_hull_meV_per_atom": 450, "magnetic_order": "none"}, "notes_on_the_results": {"notes": ["ε∞ is 2.46 and ε₀ is 3.16, and 1/ε∞ − 1/ε₀, as a mean over directions, is 0.0911. The longitudinal polar modes that screen most lie between 8 and 172 meV. One mean stands for them only roughly.", "Electrons, at the zone-boundary point k = (1, 0, 0): the conductivity mass is 4.0, and α uses ⟨√m⟩² = 3.8. Summed over the polar modes, α is 4.34, and with a mean phonon of 32 meV the length √(ħ/2mω) is 5.6 Å. The polaron is bound by 148 meV, and its mass is 12. So heavy a carrier, with so short a length, may really be a small polaron, which this model doesn't describe.", "Holes, at the zone-boundary point k = (1, 0, 0): the conductivity mass is 2.9, and α uses ⟨√m⟩² = 3.3. Summed over the polar modes, α is 4.32, and with a mean phonon of 31 meV the length √(ħ/2mω) is 6.1 Å. The polaron is bound by 141 meV, and its mass is 9.9. With the band's anisotropy, the coupling adds to the polaron's mass, to first order, as α = 4.97 would in a round band. By direction and band, the masses run from about 1.8 to 18 or more, so one mass stands for them only roughly.", "Each band within 0.12 eV of an edge is calculated out to 0.4 Å⁻¹ from it, and interpolated smoothly between the calculated directions. The conductivity mass is from the carriers' mean squared speed in those bands, by Boltzmann's weights. Their kT is set to two fifths of the phonons' energy, so that a parabolic band's current would be carried at that energy.", "For the coupling and the range of masses, a band is taken as a parabola in each direction, which understates α and the polaron's mass where it flattens further out. Where it doesn't reach the phonons' energy, the parabola is fitted where it comes nearest to that, and is rough. In the coupling, a split-off band counts by its Boltzmann factor at 300 K, or is left out if it's over 0.04 eV away and flat in some direction. A polaron's mass is the conductivity mass times the factor that Feynman's whole solution gives for the ellipsoid that best fits its band.", "The lowest vibration at Γ, at 5 cm⁻¹, is too near zero to tell whether the crystal would distort.", "The remaining notes are on the crystal's structure and ground state.", "Its volume ends 6% smaller than in the measured structure from which it began. The calculation leaves out thermal and zero-point expansion."]}, "run_times": {"this_property": ["r²SCAN+rVV10 finite-difference Γ-point phonons with their ground state (26 atoms, 36 k-points): 7.0 min on 16 vCPUs (Intel Xeon).", "r²SCAN DFPT permittivity and Born charges with their ground state (26 atoms, 36 k-points): 88 s on 16 vCPUs (Intel Xeon).", "r²SCAN+rVV10 single point with band energies (26 atoms, 36 k-points, bands at 56 k-points): 9 s on 16 vCPUs (AMD EPYC).", "r²SCAN+rVV10 single point with band energies (26 atoms, 36 k-points, bands at 7 k-points): 78 s on 4 vCPUs (Intel Xeon).", "Together these used 2.4 vCPU-hours."]}}